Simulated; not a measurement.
{"formula": "CsLiSO4", "space_group": "Pnma", "property": "point defect", "of": {"defect": "Cs vacancy"}, "method": {"name": "r²SCAN supercell at one k-point, searched from several starting structures in PBEsol, corrected for its size, and set against HSE06's band edges", "program": "VASP 6.6.1, with our DFT code for the band edges and the permittivity, and pydefect 0.10.1 for the correction", "known_error": "This sort of defect wasn't checked systematically, but donors' levels deeper than 0.1 eV were 0.4 eV from measured ones on average, and anion vacancies' 0.6 eV, and localised holes were up to 0.8 eV too deep; formation energies were 0.5 eV off for Schottky and Frenkel pairs, nearly all in halides, and a like calculation of neutral oxygen vacancies was 0.8 eV off."}, "notes": ["The remaining notes are on the crystal's structure and ground state.", "The gap in r²SCAN is typically 20 to 30% too narrow, by our tests."], "caution": "Some of these results are doubtful; see the notes after them.", "values": {"host_band_gap_eV": 7.13, "stable_charges": [0, -1], "further_charges_may_be_stable": true, "transition_levels": [{"charges": "0/-1", "above_valence_band_eV": 1.71, "below_conduction_band_eV": 5.42, "kind": "hole localised at the defect"}], "formation_energy_with_fermi_level_at_valence_band_top_eV": {"0": 1.05, "-1": 2.76}, "formation_energy_with_fermi_level_in_mid_gap_eV": -0.8, "growth_for_these_energies": {"favours_the_defect": "most", "chemical_potentials_from_elements_at_0_K_eV": {"Cs": -4.03}, "in_equilibrium_with": ["O₂ gas at 1000 K and 1 bar", "solid Li₂SO₄ from the Materials Project", "solid Cs₂S₂O₇ (structure by analogy)"]}, "opposite_growth": {"chemical_potentials_from_elements_at_0_K_eV": {"Cs": -1.61}, "in_equilibrium_with": ["solid Cs₂SO₄ from the Materials Project", "solid Li₂O from the Materials Project", "solid Li₂S from the Materials Project"], "adds_to_formation_energy_eV": 2.41}, "unpaired_electrons": {"0": 1, "-1": 0}, "capture_of_a_carrier": {"charge_before": 0, "captures": "electron", "zero_phonon_line_eV": 5.42, "relaxation_energy_eV": 1.62, "mean_phonon_energy_meV": 80, "huang_rhys_factor": null, "classical_barrier_to_nonradiative_capture_eV": 2.24, "emission_peak_if_radiative_eV": 3.8, "emission_width_at_300_K_eV": 0.89}}, "structure": {"cell": {"a": 8.659, "b": 5.456, "c": 9.567}, "sites": [["Cs", "4c", 0.0034, 0.25, 0.2184], ["Li", "4c", 0.3204, 0.25, 0.9171], ["S", "4c", 0.2091, 0.25, 0.5798], ["O", "4c", 0.0391, 0.25, 0.5783], ["O", "4c", 0.2653, 0.25, 0.7255], ["O", "8d", 0.2316, 0.5291, 0.0071]], "relaxed_in": "r²SCAN", "starting_structure": "a measured one from the Crystallography Open Database"}, "ground_state": {"method": "r²SCAN", "program": "our DFT code", "energy_above_hull_meV_per_atom": 0, "magnetic_order": "none"}, "notes_on_the_results": {"notes": ["The perfect crystal gains by a distortion that a defect or a carrier set off in another calculation, so it is probably unstable at 0 K, and these numbers are for the undistorted form.", "Charges from +1 to −1 were calculated, in a supercell of 56 atoms whose images lie 10.2 Å apart. There, at one mean-value k-point, away from Γ, VASP relaxed five defect structures with PBEsol, and then, with r²SCAN, the best at each charge that the defect held. A relaxation stops, often at its first step in the second functional, once it is predicted to gain under 4 meV more in the first or 8 meV in the second, and that gain is counted. One that runs out of steps may have up to 50 meV left. The size correction (after Kumagai and Oba) uses a static permittivity taken as 6.2 to 8.7 by axis. In our DFT code's perturbation theory with r²SCAN a polar vibration is imaginary, at 39i cm⁻¹, so the crystal has no static permittivity of its own, and that vibration is taken as real and very soft.", "Aligned by the mean electrostatic potential, HSE06's valence-band top lies 0.84 eV below r²SCAN's, and its conduction-band bottom 0.18 eV above r²SCAN's, whose gap is 6.11 eV with the supercell's settings. Unless it is said below, a deep level stays put while those edges move, so its depth changes by that edge's shift.", "At the level (0/−1) the hole is localised on a pair of O that were 2.40 Å apart. Its energy is taken from the orbital that it empties, in the distorted cell with that orbital filled, since r²SCAN would spread it out, and moves with the valence-band top from r²SCAN to HSE06. It isn't known whether the defect can turn positive, since no starting structure put a second hole into the first one's distortion.", "At a charge of −1, its 15 nearest O (at first 3.20 to 3.84 Å away) move about 0.05 Å outwards, its 3 nearest Li (at first 3.66 to 3.83 Å away) move about 0.1 Å inwards, and its 4 nearest S (at first 3.82 to 3.89 Å away) move about 0.05 Å outwards. At a charge of 0 the defect has the localised hole. It is shared by two O, which close from 2.40 to 2.19 Å and hold 48% and 43% of its orbital.", "At a charge of 0 the defect can capture an electron from the conduction-band bottom, which frees 5.42 eV. The atoms then move, by 8.3 amu^½ Å in mass-weighted distance, and give 1.62 eV to phonons, so the emission peaks at 3.80 eV. Of that relaxation, 0.53 eV is the correction for the cell's size, mostly for the ions' polarisation beyond it. The motion and its forces are only those within the cell. By the forces that set off that motion, the phonons' mean energy is 80 meV, and so the Huang–Rhys factor is 20. That makes the band 0.85 eV wide at half its height in the cold, and 0.89 eV at 300 K. The two states' parabolas cross 2.2 eV up, which is the classical barrier to capture without light. Any error in HSE06's gap passes into these energies. Stiff modes rule the phonons' mean energy, and far softer ones the atoms' motion, so that Huang–Rhys factor can't be trusted. The electron is taken from its band's edge, though by this method it first traps itself in this crystal, by 0.96 eV, which would lower the zero-phonon line by as much. In our tests in GaN, this method's emission peaks were 0.15 to 0.9 eV too low.", "By this method a hole also traps itself in the perfect crystal, by 1.08 eV, so no more than the rest of its depth binds it to the defect.", "O₂ is taken as no richer than at 1000 K and 1 bar, and all else is at 0 K. With the Fermi level less than 4.37 eV below the conduction-band bottom its energy is below zero, so it would form until it had pushed the Fermi level back.", "HSE06 often makes so wide a gap too narrow, by a few tenths of an eV or, in the widest, by over 2 eV, so levels may lie further from one edge or both than is given, and one just inside the true gap may be missed. The edges' error also passes into the formation energies of charged states, and of those with a shallow or localised carrier.", "Another form of this crystal is 1 meV per atom lower, so this one may be unstable to a distortion that this supercell can't hold."]}, "run_times": {"this_property": ["Our DFT code, r²SCAN single point (28 atoms, 24 k-points): 15 s on 4 vCPUs (AMD EPYC).", "Our DFT code, HSE06 single point (28 atoms, 18 k-points): 75 s on 16 vCPUs (AMD EPYC).", "Our DFT code, r²SCAN single point with band energies (28 atoms, 54 k-points, bands at 4 k-points): 20 s on 4 vCPUs (AMD EPYC).", "Our DFT code, r²SCAN DFPT Γ-point phonons, permittivity and Born charges with their ground state (28 atoms, 24 k-points, further k-points of its own for the field's response): 76 s on 16 vCPUs (AMD EPYC).", "pydefect, finite-size charge corrections, 13 runs: 2 to 4 s each on 4 vCPUs, summing to 39 s.", "Its runs, timed or not, include those on the perfect crystal, and any on an element, but not those behind its hull of competing phases."]}}